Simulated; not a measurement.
{"formula": "Fr2SnAt2Cl2", "space_group": "I4/mmm", "property": "refractive index and optical absorption", "method": {"name": "r²SCAN with spin–orbit coupling, by independent particles, with the shift that would give HSE06's gap without the coupling, and without excitons, local fields or phonons", "program": "dft", "known_error": "In our tests it missed 15 measured gaps of compounds of Tl, Pb or Bi by 0.4 eV on average, mostly too low, and eight refractive indices were 4% too high."}, "notes": ["Each transition is smeared by 0.1 eV, which limits how well an onset is placed.", "The remaining notes are on the crystal's structure and ground state.", "Nearly all the compounds of At and Fr from which the hull is built are copies of like elements' compounds, so a missing competing phase is likelier than usual.", "Spin–orbit coupling, left out unless a result names it, is strong in At. In our r²SCAN tests it raised four astatides' formation energies by 0.2 eV per At atom, lowered KAtF₄'s by as much, and narrowed the astatides' gaps by up to 0.9 eV.", "The gap in r²SCAN+rVV10 is typically 20 to 30% too narrow, by our tests.", "With spin–orbit coupling a gap in r²SCAN+rVV10 is usually too narrow, so it needn't be nearer the real one than the gap without."], "caution": "Some of these results are doubtful; see the notes after them.", "structure": {"cell": {"a": 5.63, "c": 19.291}, "sites": [["Fr", "4e", 0, 0, 0.3742], ["Sn", "2a", 0, 0, 0], ["At", "4e", 0, 0, 0.1682], ["Cl", "4c", 0, 0.5, 0]], "relaxed_in": "r²SCAN+rVV10", "starting_structure": "a guess, made by putting other elements into another crystal's structure, with its cell estimated from like compounds, by learned potentials and a fit to DFT's volumes"}, "values": {"refractive_index_at_long_wavelengths": 2.18, "electronic_permittivity": 4.77, "refractive_index_at_589_nm": 2.45, "refractive_index_at_589_nm_by_polarisation": {"across c": 2.34, "along c": 2.67}, "birefringence_at_long_wavelengths": 0.227, "birefringence_at_589_nm": 0.334, "abbe_number": null, "onset_of_direct_absorption_at_1_per_μm_eV": 1.72, "onset_above_band_gap_eV": 0.0, "onset_of_direct_absorption_at_10_per_μm_eV": 2.87, "direct_absorption_at_589_nm_per_μm": 4.8, "efficiency_of_an_ideal_solar_cell_0.5_μm_thick_by_direct_absorption_percent": 27.8}, "ground_state": {"method": "r²SCAN+rVV10", "program": "dft", "energy_above_hull_meV_per_atom": 0, "magnetic_order": "none"}, "notes_on_the_results": {"notes": ["Every transition is moved up by 0.35 eV, which without the coupling would make the least direct gap 2.05 eV, as in HSE06. The coupling narrows r²SCAN's least direct gap by 0.33 eV, to 1.37 eV, which the shift makes 1.72 eV. It narrows r²SCAN's band gap by 0.33 eV, and the same change turns the 2.05 eV in HSE06 into 1.72 eV.", "The absorption at 589 nm is rough: near that height above the edge, a sum on this k-mesh without the coupling is up to 20% off the converged absorption. The absorption that is given below without the coupling is the converged one.", "Some polarisation reaches 1 per μm at 1.72 eV, and at 2.40 eV all of them do, a spread of 0.68 eV. By axis, it is first reached at 1.72 eV across c and 2.40 eV along c.", "Up to 9 eV, the mean ε₂, smoothed by 0.1 eV, has peaks of 7.4 at 3.5 eV, 3.2 at 4.8 eV and 4.3 at 6.4 eV.", "Light of 589 nm lies above the direct gap, so the index there is the real part of a complex one, which we haven't tested and which can change fast with the wavelength. The mean index rises by 0.0304 from 656 to 486 nm, for an Abbe number of 47.7, which doesn't count, since the crystal absorbs at or near those wavelengths.", "Sunlight (AM1.5G) offers 21.9 mA/cm² above the band gap of 1.72 eV, of which a film 500 nm thick on a mirror, with no reflection at its front, absorbs 21.3. With only the radiative loss of a perfect absorber with that gap, a film's efficiency would be 27.8%.", "Without the coupling, by the same functional and shift, absorption would reach 1 per μm at 2.05 eV, which is at its band gap of 2.05 eV; the spread between polarisations would be 0.90 eV; at 589 nm the absorption would be 3.5 per μm and the index 2.50; a film's efficiency would be 21.5%."]}, "run_times": {"this_property": ["r²SCAN single point, 2 runs (7 atoms): 7 s (32 k-points) and 14 s (147 k-points) on 4 vCPUs (Intel Xeon).", "r²SCAN single point with band energies, 2 runs (7 atoms, 32 k-points): 16 s (bands at 16 k-points) and 20 s (bands at 51 k-points) on 4 vCPUs (Intel Xeon).", "HSE06 single point with band energies (7 atoms, 32 k-points, bands at 1 k-point): 30 s on 16 vCPUs (Intel Xeon).", "r²SCAN+SOC single point with band energies (7 atoms, 32 k-points, with a search for the band edges over many further k-points): 1.7 min on 16 vCPUs (Intel Xeon).", "r²SCAN+SOC single point with independent-particle optics (7 atoms, 75 k-points, 4,800-point k-mesh for the optics, 102 empty bands): 22 min on 32 vCPUs (Intel Xeon).", "r²SCAN single point with independent-particle optics (7 atoms, 75 k-points, 4,800-point k-mesh for the optics, 51 empty bands): 3.8 min on 16 vCPUs (Intel Xeon).", "r²SCAN single point with independent-particle optics (7 atoms, 75 k-points, 51 empty bands, k·p interpolation between the k-points): 2.0 min on 4 vCPUs (Intel Xeon).", "Together these used 13 vCPU-hours."]}}